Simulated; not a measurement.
{"formula": "Co3PtN", "space_group": "Pm-3m", "property": "Bader charges", "method": {"name": "r²SCAN, with Bader's analysis of the density", "program": "our DFT code", "known_error": "In our tests on over 100 crystals, our DFT code's and VASP's mean charges of an element differed by 0.01 e in the median, and by about 0.3 e at most, in perchlorates, where our DFT code's match a calculation with all the electrons."}, "notes": ["A Bader charge is not an oxidation state: in a salt it's usually smaller, and in an alloy it also counts how the atoms share the space.", "Our own script averages the atoms' charges, and gives any maximum of the density on a bond between two like atoms of a non-metal or metalloid to those atoms.", "Electrons between the atoms, as in an electride, count as an atom's unless the density has a maximum there.", "The values leave out spin–orbit coupling.", "The remaining notes are on the crystal's structure and ground state.", "r²SCAN can give a metal moments that are too large, or that the real one lacks, and can choose the wrong order."], "structure": {"cell": {"a": 3.791}, "sites": [["Co", "3c", 0, 0.5, 0.5], ["Pt", "1a", 0, 0, 0], ["N", "1b", 0.5, 0.5, 0.5]], "relaxed_in": "r²SCAN", "starting_structure": "a calculated one from the Open Quantum Materials Database"}, "values": {"mean_charges_e": {"Co": 0.74, "Pt": -0.85, "N": -1.38}, "mean_basin_volumes_Å3": {"Co": 9.2, "Pt": 18.7, "N": 8.0}}, "ground_state": {"method": "r²SCAN", "program": "our DFT code", "energy_above_hull_meV_per_atom": 58, "magnetic_order": "ferromagnetic"}, "run_times": {"this_property": ["Our DFT code, r²SCAN single point with Bader charges (5 atoms, 1,458 k-points, spin-polarised): 21 s on 4 vCPUs (AMD EPYC)."]}}